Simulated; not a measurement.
{"formula": "La3Cu2In4", "space_group": "C2/m", "property": "relaxed structure and formation energy", "method": {"name": "r²SCAN", "program": "dft", "known_error": "On alloys and other crystals with few anions or none in our tests, it missed measured formation enthalpies by 0.05 eV per atom and volumes by 1.5% on average. Its competing phases and elements may have used any of our builds. Put on one zero, their energies agreed within 0.13 meV per atom in nine of ten, but about one magnetic run in fifty ended in another state."}, "notes": ["A learned potential took the relaxation's first steps, and DFT finished it. No distortion of lower symmetry was looked for, except any that an order of spins or orbitals brings, so the crystal may be unstable against one.", "The hull is built from a list of measured and predicted phases of these elements, in the same method. Most of those were relaxed by a learned potential and then loosely by DFT, which in a few left the potential's cell as it was.", "In our tests the cohesive energies of 22 transition metals missed by 0.4 eV per atom on average, and a compound carries its elements' errors in proportion.", "The states at the Fermi level are averaged over about 0.1 eV.", "A label such as La1 counts that element's sites, in the structure's order.", "The formation energy is relative to double hcp La, fcc Cu and tetragonal In.", "Our list of phases has no other structure of this formula, so none was compared."], "caution": "Some of these results are doubtful; see the notes after them.", "structure": {"cell": {"a": 11.481, "b": 4.764, "c": 9.205, "beta": 111.94}, "sites": [["La", "2a", 0, 0, 0], ["La", "4i", 0.3253, 0, 0.3551], ["Cu", "4i", 0.4023, 0, 0.7301], ["In", "4i", 0.03, 0, 0.3581], ["In", "4i", 0.2648, 0, 0.9147]], "relaxed_in": "r²SCAN", "before_relaxation": {"source": "a calculated one from the Alexandria database", "space_group": "C2/m", "cell": {"a": 11.504, "b": 4.805, "c": 9.253, "beta": 112.86}, "sites": [["La", "2a", 0, 0, 0], ["La", "4i", 0.3244, 0, 0.355], ["Cu", "4i", 0.4038, 0, 0.7308], ["In", "4i", 0.0294, 0, 0.3582], ["In", "4i", 0.2654, 0, 0.9156]]}}, "values": {"formation_energy_eV_per_atom": -0.522, "energy_above_hull_meV_per_atom": 17, "cohesive_energy_eV_per_atom": 3.76, "band_gap_eV": 0.0, "states_at_fermi_level_per_eV_per_atom": 0.63, "unenhanced_sommerfeld_coefficient_mJ_per_K2_per_mol_of_atoms": 1.5, "density_g_per_cm3": 7.13, "volume_Å3_per_atom": 25.94, "magnetic_order": "ferromagnetic", "kind_of_order_is_decided_in_this_method": false, "net_moment_μB_per_formula_unit": 0.63, "dimensions_of_bonding": 3, "is_polar": false, "nearest_neighbours_Å": {"Cu–In": 2.72, "La–In": 3.18, "La–Cu": 3.23}, "neighbours": {"La1": "8 In (2 at 3.18, 2 at 3.41 and 4 at 3.46 Å), 4 Cu at 3.32 Å and 2 La at 3.94 Å", "La2": "4 Cu (1 at 3.23, 2 at 3.40 and 1 at 3.50 Å), 8 In at 3.32 to 3.85 Å and 2 La at 3.90 and 3.94 Å", "Cu": "3 In at 2.72 Å and 6 La at 3.23 to 3.50 Å", "In1": "2 Cu at 2.72 Å, 2 In at 2.94 and 3.38 Å and 6 La at 3.18 to 3.48 Å", "In2": "1 Cu at 2.72 Å, 3 In (2 at 2.94 and 1 at 3.38 Å) and 6 La at 3.32 to 3.85 Å"}, "lowest_mixture_of_other_formulas": [{"formula": "La3In5", "space_group": "Cmcm", "share_of_atoms": 0.444, "formation_energy_eV_per_atom": -0.686, "structure_is_by_analogy": true}, {"formula": "LaCu5In", "space_group": "Pnnm", "share_of_atoms": 0.311, "formation_energy_eV_per_atom": -0.233, "structure_is_from": "the Materials Project"}, {"formula": "LaIn", "space_group": "I4/mmm", "share_of_atoms": 0.244, "formation_energy_eV_per_atom": -0.66, "structure_is_from": "our own calculations"}], "energy_above_that_mixture_meV_per_atom": 17}, "notes_on_the_results": {"notes": ["The magnetic order is undecided, since the lowest states are too close to rank with confidence. DFT often gives a metal weak moments that the real one lacks, so this one's may not be real."]}, "run_times": {"relaxation_and_ground_state": ["The learned potential PET-MAD, first guess at the structure, which DFT may not use (9 atoms): 10 s on 4 vCPUs (AMD EPYC).", "r²SCAN single point, 2 runs (9 atoms): 23 s (144 k-points, light settings) and 28 s (48 k-points, spin-polarised) on 4 vCPUs.", "r²SCAN single point, 11 runs: from 10 s (9 atoms, 144 k-points, spin-polarised, light settings) to 58 s (9 atoms, 480 k-points, spin-polarised) on 16 vCPUs, summing to 5.2 min.", "r²SCAN relaxation (9 atoms, 192 k-points, 6 steps): 14 s on 16 vCPUs (AMD EPYC).", "r²SCAN single point with band energies (9 atoms, 480 k-points, bands at 298 k-points, spin-polarised): 73 s on 16 vCPUs (AMD EPYC).", "Together these used 1.8 vCPU-hours."]}}